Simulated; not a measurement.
{"formula": "Dy2O3", "space_group": "P-3m1", "property": "Seebeck coefficient against doping and temperature", "of": {"carriers": "electrons"}, "method": {"name": "Boltzmann equation at a constant relaxation time, on HSE06's bands without spin–orbit coupling, as our own script fitted them to its levels and r²SCAN's", "program": "Our DFT code and BoltzTraP2 26.3.1", "known_error": "In our only tests with gaps over 1 eV in r²SCAN, on three oxides and TiCoSb, whose gaps reach 2.2 eV, it fell short of all 14 measured coefficients, typically by a third. Those tests were with spin–orbit coupling."}, "notes": ["BoltzTraP2 interpolated the bands from 181 k-points that symmetry leaves distinct, and misses further points near the edges by about 1 meV.", "Each mass is that of one parabolic band with as many electrons and the same conductivity or Seebeck coefficient.", "The values without an axis are for grains of all orientations side by side.", "While one sign of carrier conducts, the coefficient depends on how the relaxation time changes with energy, and not on its length. The second set of values has scattering in proportion to the density of states, which in doped crystals missed measurements by more, nearly always falling short, and sometimes had the wrong sign.", "Doping only moves the Fermi level in the static crystal's bands, which is crude at 10²¹ per cm³. Phonon drag and polarons are left out, and whether the crystal can be so doped or so heated isn't calculated.", "The remaining notes are on the crystal's structure and ground state.", "Dy is calculated as trivalent, with its 4f electrons held in the core, so their moment and levels are left out. Its PAW file is pslibrary's, regenerated with an added f projector that was set by agreement with VASP.", "The gap in r²SCAN is usually too narrow, but the 4f levels that are left out, above all Pr's and Tb's, can really lie inside a wide gap, and make the real one narrower still."], "caution": "Some of these results are doubtful; see the notes after them.", "structure": {"cell": {"a": 3.656, "c": 5.808}, "sites": [["Dy", "2d", "1/3", "2/3", 0.2491], ["O", "1a", 0, 0, 0], ["O", "2d", "1/3", "2/3", 0.6459]], "relaxed_in": "r²SCAN", "starting_structure": "a calculated one from the Open Quantum Materials Database"}, "values": {"net_doping_per_cm3": [1e+18, 1e+19, 1e+20, 1e+21], "seebeck_coefficient_microvolt_per_K": {"300 K": [-517, -321, -142, -65], "600 K": [-626, -429, -242, -125], "900 K": [-714, -517, -325, -173]}, "seebeck_coefficient_with_scattering_by_density_of_states_microvolt_per_K": {"300 K": [-463, -268, -99, 20], "600 K": [-552, -354, -165, -15], "900 K": [-612, -414, -220, -59]}, "seebeck_coefficient_by_axis_microvolt_per_K": {"a": {"300 K": [-515, -318, -139, -45], "600 K": [-611, -413, -224, -86], "900 K": [-676, -479, -285, -122]}, "c": {"300 K": [-523, -327, -150, -98], "600 K": [-661, -465, -281, -175], "900 K": [-774, -576, -385, -225]}}, "conductivity_over_relaxation_time_1e18_per_ohm_m_s": {"300 K": [0.036, 0.36, 3.5, 27], "600 K": [0.032, 0.32, 3.1, 25], "900 K": [0.028, 0.27, 2.7, 23]}, "conductivity_over_relaxation_time_by_axis_1e18_per_ohm_m_s": {"a": {"300 K": [0.039, 0.39, 3.7, 25], "600 K": [0.033, 0.33, 3.2, 21], "900 K": [0.025, 0.25, 2.4, 17]}, "c": {"300 K": [0.029, 0.29, 2.9, 31], "600 K": [0.03, 0.3, 3.0, 33], "900 K": [0.032, 0.32, 3.2, 35]}}, "fermi_level_above_the_conduction_band_bottom_eV": {"300 K": [-0.09, -0.03, 0.05, 0.24], "600 K": [-0.24, -0.12, 0.01, 0.2], "900 K": [-0.43, -0.25, -0.06, 0.16]}, "conductivity_mass_in_electron_masses": {"300 K": [0.78, 0.79, 0.82, 1.0], "600 K": [0.87, 0.88, 0.9, 1.1], "900 K": [1.0, 1.0, 1.1, 1.2]}, "seebeck_mass_in_electron_masses": {"300 K": [1.2, 1.2, 1.2, 2.2], "600 K": [1.4, 1.4, 1.5, 2.4], "900 K": [1.8, 1.9, 1.9, 2.5]}, "highest_power_factor_over_relaxation_time_1e10_W_per_m_K2_s": {"300 K": 12, "600 K": 40, "900 K": 69}, "doping_at_that_power_factor_per_cm3": {"300 K": 1e+21, "600 K": 1e+21, "900 K": 1e+21}, "seebeck_coefficient_at_that_power_factor_microvolt_per_K": {"300 K": -65, "600 K": -125, "900 K": -173}, "with_a_coefficient_of_at_least_100_microvolt_per_K": {"highest_power_factor_over_relaxation_time_1e10_W_per_m_K2_s": {"300 K": 7.0}, "doping_at_that_power_factor_per_cm3": {"300 K": 1e+20}, "seebeck_coefficient_at_that_power_factor_microvolt_per_K": {"300 K": -130}}, "gap_of_these_bands_eV": 5.75}, "ground_state": {"method": "r²SCAN", "program": "our DFT code", "energy_above_hull_meV_per_atom": 44, "magnetic_order_without_4f_moments": "none"}, "notes_on_the_results": {"notes": ["The bands are r²SCAN's, corrected by a fit to HSE06's own levels at 65 k-points. Near the edges the fit misses a point that is left out of it by about 3 meV, on average.", "The bands have a gap of 5.75 eV, against a gap of 4.73 eV in r²SCAN. The 4f electrons of Dy are held in the core. That leaves out their moments, which would scatter the carriers, and their levels, which may lie in the gap and trap them.", "Within 0.3 eV of their bottom, the conduction bands have minima at K (2 valleys), at Γ (one valley, 0.20 eV higher) and at M (3 valleys, 0.24 eV higher). Valleys with a barrier of under 15 meV between them count as one.", "These bands leave out spin–orbit coupling, which our DFT code can't give with the PAW files that we made to hold 4f in the core. It would change the coefficient wherever it splits or moves a band's edge. In VASP's r²SCAN, the bands have a gap of 4.71 eV with it, and a gap of 4.73 eV without.", "The highest power factor is sought among the dopings of 10¹⁷ to 10²¹ per cm³ that give the coefficient the carriers' own sign, and leave the Fermi level within 0.5 eV of the gap. At 300, 600 and 900 K it is still rising at one of those limits. At 300 K its coefficient is under 100 μV/K in size, so the carriers' own conduction of heat would leave a poor thermoelectric.", "The remaining notes are on the crystal's structure and ground state.", "The crystal lies 44 meV per atom above another structure of this formula, one from the Materials Project in space group Ia-3."]}, "run_times": {"this_property": ["Our DFT code, r²SCAN single point with band energies, 4 runs (5 atoms, 196 k-points): from 7 s (bands at 17 k-points) to 9 s (bands at 111 k-points) on 4 vCPUs (AMD EPYC), summing to 32 s.", "Gaussian-process model of a hybrid's correction to the bands, 3 runs: 2 s each on 4 vCPUs (AMD EPYC), summing to 6 s.", "Our DFT code, HSE06 single point with band energies, 2 runs (5 atoms, 100 k-points, light settings): 76 s (bands at 20 k-points) and 92 s (bands at 28 k-points) on 16 vCPUs (AMD EPYC).", "BoltzTraP2, band interpolation and Boltzmann transport (5 atoms, 8 bands, 181 irreducible k-points): 9 s on 4 vCPUs (AMD EPYC).", "BoltzTraP2, band interpolation and search for valleys (5 atoms, 8 bands, 181 irreducible k-points): 3 s on 4 vCPUs (AMD EPYC).", "Together these used 48 vCPU-minutes."]}}